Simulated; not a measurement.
{"formula": "Ag3Ga2Al4", "space_group": "P-1", "property": "Bader charges", "method": {"name": "r²SCAN, with Bader's analysis of the density", "program": "our DFT code", "known_error": "In our tests on over 100 crystals, our DFT code's and VASP's mean charges of an element differed by 0.01 e in the median, and by about 0.3 e at most, in perchlorates, where our DFT code's match a calculation with all the electrons."}, "notes": ["Sites are numbered by element in the order of the structure's list, and are given only where an element's atoms differ by 0.05 e or more.", "A Bader charge is not an oxidation state: in a salt it's usually smaller, and in an alloy it also counts how the atoms share the space.", "Our own script averages the atoms' charges, and gives any maximum of the density on a bond between two like atoms of a non-metal or metalloid to those atoms.", "Electrons between the atoms, as in an electride, count as an atom's unless the density has a maximum there."], "structure": {"cell": {"a": 4.951, "b": 5.006, "c": 6.358, "alpha": 74.04, "beta": 84.82, "gamma": 81.24}, "sites": [["Ag", "1a", 0, 0, 0], ["Ag", "2i", 0.23, 0.1217, 0.5429], ["Ga", "2i", 0.1154, 0.5485, 0.779], ["Al", "2i", 0.3302, 0.669, 0.3328], ["Al", "2i", 0.4556, 0.2228, 0.1087]], "relaxed_in": "r²SCAN", "starting_structure": "a calculated one from the Alexandria database"}, "values": {"mean_charges_e": {"Ag": -0.62, "Ga": -0.32, "Al": 0.63}, "charges_of_unlike_sites_e": {"Al1": 0.66, "Al2": 0.6}, "mean_basin_volumes_Å3": {"Ag": 19.7, "Ga": 18.0, "Al": 13.6}}, "ground_state": {"method": "r²SCAN", "program": "our DFT code", "energy_above_hull_meV_per_atom": 82, "magnetic_order": "none"}, "run_times": {"this_property": ["Our DFT code, r²SCAN single point with Bader charges (9 atoms, 600 k-points): 16 s on 16 vCPUs (AMD EPYC)."]}}